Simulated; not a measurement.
{"formula": "LaZnBi2", "space_group": "P4/nmm", "property": "orbital make-up of the electronic states", "method": {"name": "r²SCAN+rVV10, with Löwdin's projections of the states", "program": "our DFT code", "known_error": "In our tests on 61 crystals, our DFT code and VASP agreed within 0.05 eV on a centre and 1 point on a share nine times in ten, but another choice of orbitals often changes a share by 10 to 60% of itself, and typically moves a centre by 0.1 eV, or by 0.3 for an early metal's d and 0.7 for a metal's p."}, "notes": ["Our DFT code projects the states on free atoms' orbitals, made orthogonal by Löwdin's method, and our own script averages over energy, so counts and shares are approximate.", "A shell's centre is the mean energy of the middle 80% of its filled states, over all its element's atoms, and its marks are the means around their 10% and 90% points. Its count includes its share of the bonds, so a formally empty shell has one too.", "In our tests against measurement (in arXiv:1505.05245 and arXiv:2007.11150), r²SCAN put the d states of Zn and Cd 1.6 to 3.2 eV too high.", "Energies are from the Fermi level, and states are counted down to −12 eV, or −17 for La 5d, Zn 3d, Bi 6s and Bi 6p. A shell may have gaps between its marks, so its centre is a mean and needn't be a level. Weight in a distant band can pull a mark far out, and the centre too.", "Densities of states are of both spins, and are converged to about 5%, except beside narrow peaks and in dips. Those at the Fermi level are averaged over about 0.1 eV, so beside a steep edge they take in its tail.", "The rest of the states lies in shells that aren't named, such as most elements' outer s, or in no orbital, as between the atoms. Most metals' empty p shells aren't projected on, so their neighbours' counts and shares take in part of that weight.", "The d shell of La is wide enough to take in part of the neighbours' states, so its weight in the filled states and at the Fermi level can be too high.", "The f shell of La is empty in the free atom, so its count is mixed in from other states, and its weight in the filled states and at the Fermi level depends much on the projection.", "These states are calculated without spin–orbit coupling, which would split Bi 6p."], "structure": {"origin_choice": 2, "cell": {"a": 4.72, "c": 9.947}, "sites": [["La", "2c", 0.25, 0.25, 0.2491], ["Zn", "2a", 0.75, 0.25, 0], ["Bi", "2b", 0.75, 0.25, 0.5], ["Bi", "2c", 0.25, 0.25, 0.8357]], "relaxed_in": "r²SCAN+rVV10", "starting_structure": "a calculated one from the Alexandria database"}, "values": {"filled_shells": {"La 5d": {"electrons_per_atom": 2.2, "centre_eV": null, "lower_mark_eV": null, "upper_mark_eV": -0.9}, "La 4f": {"electrons_per_atom": 0.2, "centre_eV": -1.57, "lower_mark_eV": -4.5, "upper_mark_eV": -0.2}, "Zn 3d": {"electrons_per_atom": 10.0, "centre_eV": -8.19, "lower_mark_eV": -8.3, "upper_mark_eV": -8.1}, "Bi 6s": {"electrons_per_atom": 1.7, "centre_eV": -11.37, "lower_mark_eV": -12.3, "upper_mark_eV": -7.4}, "Bi 6p": {"electrons_per_atom": 3.6, "centre_eV": -3.01, "lower_mark_eV": -5.8, "upper_mark_eV": -1.1}}, "states_at_the_fermi_level_per_eV_per_atom": 0.38, "mean_states_per_eV_per_atom_in_ranges_from_the_fermi_level": {"−1.5 to 0 eV": 0.31, "−0.3 to 0 eV": 0.32, "0 to 0.3 eV": 0.48, "0 to 1.5 eV": 1.12}, "shares_at_the_fermi_level_percent": {"Bi 6p": 33, "La 5d": 32, "La 4f": 9, "Bi 6s": 4, "the rest": 22}, "states_at_the_fermi_level_per_eV_per_atom_of_its_element": {"La 5d": 0.49, "La 4f": 0.14, "Zn 3d": 0.004, "Bi 6s": 0.029, "Bi 6p": 0.25}}, "ground_state": {"method": "r²SCAN+rVV10", "program": "our DFT code", "energy_above_hull_meV_per_atom": 80, "magnetic_order": "none"}, "notes_on_the_results": {"notes": ["Part of La 5d lies far down, among the s bands, which pull its lower mark down to −9.1 eV, and can pull its centre too, which comes out at −3.02 eV, so neither is given as a value.", "Within 1.5 eV of the Fermi level the density of states, per eV and atom and averaged over about 0.1 eV, is highest (5.67) at the upper end of that range. Within 1.5 eV of the Fermi level it is lowest (0.18) at −0.40 eV."]}, "run_times": {"this_property": ["Our DFT code, r²SCAN+rVV10 single point with density of states (8 atoms, 256 k-points, 1,372-point k-mesh for the density of states): 28 s on 16 vCPUs (Intel Xeon)."]}}